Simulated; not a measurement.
{"formula": "Mn3Si2Te6", "space_group": "P-31c", "property": "band gap and magnetic moments under pressure", "method": {"name": "r²SCAN+rVV10, from cells of slightly less and more volume with the shape and atoms relaxed, at 0 K", "program": "dft", "known_error": "In our tests of r²SCAN on nine mostly stiff crystals without moments, the gap's dE/d ln V was on average 1.0 eV from the measured one and its dE/dP 7 meV per GPa, though a soft crystal's error per GPa can be many times that, and those tests say nothing of a magnet's slopes."}, "notes": ["The slopes leave out spin–orbit coupling, which can change them.", "The remaining notes are on the crystal's structure and ground state.", "Without a U, the gap in r²SCAN+rVV10 of a compound with moments on an open d shell can be several times too narrow.", "With spin–orbit coupling a gap in r²SCAN+rVV10 is usually too narrow, so it needn't be nearer the real one than the gap without.", "r²SCAN+rVV10 can choose the wrong magnetic order, or give one to a crystal that really has none."], "caution": "The crystal's structure or ground state is in some doubt; see the notes after the results.", "structure": {"cell": {"a": 7.026, "c": 14.075}, "sites": [["Mn", "2c", "1/3", "2/3", 0.25], ["Mn", "4f", "1/3", "2/3", 0.0018], ["Si", "4e", 0, 0, 0.0824], ["Te", "12i", 0.0024, 0.347, 0.6281]], "relaxed_in": "r²SCAN+rVV10", "starting_structure": "a calculated one from the Open Quantum Materials Database"}, "values": {"gap_slope_with_pressure_meV_per_GPa": -77.7, "gap_slope_with_log_volume_eV": 2.97, "least_direct_gap_slope_with_log_volume_eV": 3.04, "log_moment_slope_with_log_volume": 0.18, "hydrostatic_bulk_modulus_GPa": 38.2}, "ground_state": {"method": "r²SCAN+rVV10", "program": "dft", "energy_above_hull_meV_per_atom": 3, "band_gap_eV": 0.61, "band_gap_with_spin_orbit_eV": 0.43, "magnetic_order": "ferrimagnetic"}, "notes_on_the_results": {"notes": ["With 2% less and more volume (steps of 0.02 in ln V), and the shape and atoms relaxed, in the same magnetic order, the pressure changes by +0.80 and −0.73 GPa, which is a bulk modulus of 38.2 GPa. Each 1% of volume changes a by 0.24% and c by 0.53%.", "The r²SCAN+rVV10 gap changes by −61 meV when squeezed and by +58 meV when stretched, so dE/d ln V is 2.97 eV and dE/dP is −77.7 meV per GPa.", "The least direct gap changes by −62 meV when squeezed and by +60 meV when stretched, so its dE/d ln V is 3.04 eV and its dE/dP is −79.6 meV per GPa.", "The integral of the spin density's size, which is 1.29 μB per atom, changes by −0.37% when squeezed and by +0.35% when stretched, so d ln m/d ln V is 0.18. The net moment doesn't change.", "The remaining notes are on the crystal's structure and ground state.", "In rougher runs, whose k-points may differ, another magnetic order has nearly the lowest one's energy, and a gap in r²SCAN+rVV10 that is about 0.4 eV wider.", "The ground state's band edges weren't searched for again with spin–orbit coupling, so its gap with that may be too wide."]}, "run_times": {"this_property": ["r²SCAN+rVV10 relaxation in a fixed cell, 5 runs (22 atoms, 75 k-points, spin-polarised): from 20 s (1 step) to 2.0 min (5 steps) on 16 vCPUs (AMD EPYC), summing to 4.4 min.", "r²SCAN+rVV10 single point with band energies, 3 runs (22 atoms, 75 k-points, spin-polarised): from 25 s (bands at 11 k-points) to 29 s (bands at 21 k-points) on 16 vCPUs (AMD EPYC), summing to 82 s.", "Together these used 93 vCPU-minutes."]}}